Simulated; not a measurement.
{"formula": "Ta2Te", "space_group": "P4/nmm", "property": "phonon-limited electrical resistivity", "method": {"name": "Harmonic phonons and their coupling to the electrons by linear response in r²SCAN, without spin–orbit coupling, and then the Boltzmann equation, whose result our own script scales to the converged plasma energy", "program": "dft", "known_error": "In our tests it gave 0.35 to 1.6 times the measured resistivities of 37 compounds, and typically 0.85 times."}, "notes": ["The mesh of phonons stands for a supercell 11 Å wide. The electrons' smearing of 0.4 eV, with which the phonons were calculated, can hide a weak charge-density wave. For the sums over the Fermi surface, the phonons and their coupling were interpolated onto a much denser mesh.", "The resistivity that is given without an axis is the inverse of the conductivity's mean over directions, the mean free path is a mean too, and the plasma energy a root mean square.", "In our tests on 20 superconductors, λ in r²SCAN was typically 1.5 times the value inferred from experiment."], "caution": "Some of these results are doubtful; see the notes after them.", "values": {"resistivity_300K_microohm_cm": 230, "resistivity_by_axis_300K_microohm_cm": {"a": 170, "c": 730}, "resistivity_rise_300K_percent_per_K": 0.35, "resistivity_77K_microohm_cm": 46, "resistivity_of_8nm_wire_along_best_of_three_axes_300K_microohm_cm": 200, "current_weighted_mean_free_path_300K_nm": 2.1, "drude_lifetime_300K_fs": 4.3, "electronic_thermal_conductivity_by_wiedemann_franz_300K_W_per_m_K": 3.2, "plasma_energy_eV": 2.2, "plasma_energy_by_axis_eV": {"a": 2.6, "c": 1.3}, "root_mean_square_fermi_speed_1e6_m_per_s": 0.21, "states_of_both_spins_at_fermi_level_per_eV_per_atom": 0.99, "electron_phonon_coupling_lambda": 1.31, "transport_electron_phonon_coupling": 1.27, "phonon_energy_below_which_half_of_the_transport_coupling_lies_meV": 11, "phonon_energy_below_which_half_of_the_resistivity_at_77K_lies_meV": 9.6}, "structure": {"origin_choice": 2, "cell": {"a": 3.447, "c": 10.876}, "sites": [["Ta", "2c", 0.25, 0.25, 0.0704], ["Ta", "2c", 0.25, 0.25, 0.7891], ["Te", "2c", 0.25, 0.25, 0.3513]], "relaxed_in": "r²SCAN+rVV10", "starting_structure": "a calculated one, made by putting other elements into a structure from the Materials Project or the Crystallography Open Database and relaxing it with the learned potential PET-OMat"}, "ground_state": {"method": "r²SCAN+rVV10", "program": "dft", "energy_above_hull_meV_per_atom": 2, "magnetic_order": "none"}, "notes_on_the_results": {"notes": ["A separate calculation in PBEsol, with spin–orbit coupling, gave 120 μΩ cm at 300 K, so either value may be well off.", "The values aren't for the structure given, but for the one to which it relaxes again in r²SCAN without dispersion forces, where its volume is 3.1% larger and its cell's proportions change by 2%.", "The density of states is averaged over much less than 0.1 eV, and a mean over that range differs from it.", "In μΩ cm, the resistivity is 1207 times the transport coupling, λ_tr, over the square of the plasma energy in eV, times 0.98 for how fully 300 K excites the phonons, and times 0.77 for the rest: the current favours the states that scatter least, and the bands change within kT of the Fermi level. The rise with temperature and the value at 77 K are by Ziman's formula, which at 77 K lay 10 to 80% above the full Boltzmann equation in our tests.", "The mean free path is so short that a real crystal's resistivity would begin to saturate, below the value given. The wire is a square one along a, the best of three directions at right angles, whose walls scatter every electron diffusely. Wires in other directions may differ: in our two tests on cubic metals, they gave up to 7% more in NiAl, and about twice as much in ReO₃.", "The mean free path isn't scaled to the converged plasma energy, and its convergence with the mesh for the Fermi surface wasn't checked. With an eighth of the points on the mesh for the Fermi surface, the resistivity comes out 1% lower, and the wire's differs by 1%. The density of states on the mesh for the Fermi surface is 5% above the converged one, so λ is probably about as much too high. The figure that is given for the states at the Fermi level is the converged one, and not the mesh's. The phonons' own mesh wasn't refined. At q = (0, 0, 0.5), q = (0.5, 0, 0.5) and q = (0.5, 0.5, 0.5) in the reciprocal axes of the cell that is given, where a distortion would double the primitive cell, the phonons are merely interpolated, so an instability there could be missed.", "Its λ is over 1.3, and one so large is often overstated. In our test, three compounds with one got about two to four times the λ that measurements give. The resistivity rises with λ. The Fermi level lies on a narrow peak, where the density of states is 50% above its mean over about 0.2 eV either way. The smeared phonons don't feel that peak, and scattering would wash it out, so λ may be too high. Spin–orbit coupling is left out, which may matter with Ta."]}, "run_times": {"this_property": ["r²SCAN single point (6 atoms, 100 k-points): 5 s on 4 vCPUs (Intel Xeon 6975P-C).", "r²SCAN relaxation, 2 runs (6 atoms): 13 s (288 k-points, 6 steps) and 18 s (600 k-points, 4 steps) on 4 vCPUs (Intel Xeon 6975P-C).", "r²SCAN DFPT electron–phonon coupling with its ground state, Boltzmann resistivity and Eliashberg equations (6 atoms, 432 k-points, 16-point q-mesh, 8,192-point fine k- and q-mesh): 4.3 min on 60 vCPUs (Intel Xeon).", "Together these used 4.4 vCPU-hours."]}}